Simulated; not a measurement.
{"property": "hyperfine couplings of a paramagnetic defect, as ESR and ENDOR would see them", "host": "monoclinic HfO₂", "formula": "HfO2", "defect": "Cr on a site of Hf", "symbol": "Cr_Hf", "charge": 0, "spin_S": "1", "method": "Every coupling is calculated by DFT, and not measured, in the plane-wave PAW program VASP 6.6.1 (a patched build), with the tensors as in Szász, Hornos, Marsman and Gali (Phys. Rev. B 88, 075202). Each is under its method's name: the screened hybrid HSE06; DD-PBE0, an unscreened hybrid with a share of 1/ε∞ = 0.22 of exact exchange (with ε∞ from r²SCAN in our DFT code); the meta-GGA r²SCAN; or the GGA PBEsol. With less exact exchange a trapped carrier tends to spread further. The cell has 144 sites, on r²SCAN's lattice from our DFT code, with the Γ point alone, a cutoff of 400 eV and the PAW files Cr_pv, Hf_sv and O. The starting structure and the spin came from an earlier search over sites, shapes and spins, in r²SCAN and HSE06 in our DFT code. HSE06 relaxed it at that spin, aiming at forces under 0.05 eV/Å. Each method was then made self-consistent at that one structure and spin, from HSE06's orbitals. The contact term includes VASP's perturbative term for the core's polarisation at Cr and O, which VASP finds with a GGA's potential in every method. It leaves out the frozen core's polarisation at Hf. No quadrupole coupling is given for Hf, as the field gradient there depends too much on the PAW file or on spin–orbit coupling. No zero-field splitting is given, since this method can't give one for spins on heavier atoms or on separate anions. The calculation is scalar-relativistic, with no spin–orbit coupling, and so has no g shift and no orbital term. It has no vibrations either. Nuclear spins, moments and abundances are from EasySpin's table, after Stone (IAEA INDC(NDS)-0658 and 0650).", "lab_check": "For transition-metal guests' own nuclei, the method missed its check against 28 measured couplings: HSE06's median error in a coupling's size was 39%, with 8 within 30%. DD-PBE0's was 39%, r²SCAN's 51% and PBEsol's 48%. Even the 16 d³ and d⁵ ions of V to Fe, which have little orbital moment, were all too small in size in HSE06, by 30 to 57%. The 5 d⁷ and d⁸ ions of Co, Ni and Cu, whose orbital term is left out, were all too large, by 15 to 216%. For nuclei other than transition-metal guests' own, the method passed its check against 73 measured couplings of 45 centres: HSE06's median error in a coupling's size was 7%, with 65 within 30%. DD-PBE0's was 7%, r²SCAN's 10% and PBEsol's 19%. HSE06's median error in 16 measured quadrupole couplings' sizes was 8%, and 58 of 71 centres had the point group of their source's model. Signs weren't checked, and many of the measured values were read from abstracts or from others' tables. Another 8 measured centres have no finished calculation.", "known_error": "In tests in HSE06 on a few centres, the largest coupling of the atom with the most spin changed by up to 7% in a cell twice as large (5 centres, in SiC, AlN, Si₃N₄ and HfO₂), by up to 3% with a higher cutoff and finer grids (9 centres), and by under 1% when relaxed further (10). In the first two of those tests, weaker couplings changed by up to 11% and 6%. All of those were at the Γ point. For five more centres in smaller cells of InGaZnO₄, In₂O₃ and ZnO, three of them at a mean-value point, the higher cutoff and finer grids changed none by over 4%. In narrower gaps the spin reaches further, and the errors are larger: for Se⁺ in Si, in PBEsol, 512 sites on a mesh changed the nearest Si's coupling by about 20%, and a weaker one by over a factor of two. Each PAW file was tested on a few small radicals or free ions, against all-electron X2C in PySCF in the same functional, with the coupling's operator by our own code. Each isotope below has VASP's error in a for the worst test with s-like spin, and for the worst with pure p or d spin, whose a comes from polarisation alone, where there was such a test. Those errors are percentages of the all-electron HSE06 value, and a positive one lies on the side away from zero. With p or d spin, much of r²SCAN's and PBEsol's difference from HSE06 in a is this error in the core's treatment, so b and the atoms' spins compare the functionals more fairly. The field gradients weren't tested in that way. Quadrupole couplings of B, Zn, Ga, Ge and In may be somewhat off. Searching 47 defects again, with three times the random moves, found a state that was over 0.1 eV lower at 5 of their 154 stable charges (3%), all in oxides.", "definitions": "Couplings are for H = S·A·I, with the state's whole spin S, and include the sign of the isotope's magnetic moment. The isotropic part a is the contact term. The axial part b is half of the dipolar principal value of largest size, so an axial tensor has a + 2b along its axis and a − b across it. At g = 2, 28.0 MHz splits a line by 1 mT. Vzz is the electric field gradient's principal value of largest size, and η is |Vxx − Vyy|/|Vzz|. In the methods other than HSE06, b and Vzz are from the principal values whose axes lie nearest to HSE06's. An atom's spin is the net spin, in electrons, of all the space that is nearer to it than to any other atom, so a vacancy's is shared among its neighbours. The parts by angular momentum are those within its PAW sphere, which misses much of a diffuse orbital and can take in some of a neighbour's. Places are in Å from the defect's middle. They and the axes are in the Cartesian frame of the primitive cell below. A small v is a vacancy.", "notes": ["For Cr in r²SCAN we replaced the core term by that atom's d spin times the ratio of the two in the other methods. ", "Spin lies in the d shell of Cr. Except in high-spin d⁵ and octahedral d³, the missing orbital term can change its couplings by up to a factor of three, or even their sign."], "structure_in_HSE06": {"in_words": "One Cr lies on a 7-fold site of Hf, with 6 O at 1.80 to 2.28 Å.", "atoms_as_element_x_y_z_spin": ["Cr 0.00 0.00 0.00 2.07", "O 1.42 -1.10 0.13 -0.04", "O 0.86 1.34 -0.86 -0.06", "O 0.61 0.68 1.65 0.02", "O -1.63 1.04 0.70 -0.01", "O -1.21 -1.52 1.00 -0.01", "O -0.83 -1.38 -1.61 0.01", "O -1.46 1.19 -2.02 0.01"]}, "spin_on_all_atoms_by_element": {"HSE06": {"Cr": 2.07, "Hf": 0.02, "O": -0.09}, "DD-PBE0": {"Cr": 2.06, "Hf": 0.02, "O": -0.08}, "r²SCAN": {"Cr": 2.03, "Hf": 0.03, "O": -0.06}, "PBEsol": {"Cr": 1.95, "Hf": 0.03, "O": 0.01}}, "isotopes": {"⁵³Cr": {"I": "3/2", "γ/2π_MHz/T": -2.411, "Q_barn": -0.15, "natural_abundance_percent": 9.501, "tests_on_radicals": {"with pure d spin": {"all_electron_a_in_HSE06_MHz": 62.9, "VASP's_error_percent": {"HSE06": 1, "r²SCAN": 27, "PBEsol": 7}}}}, "¹⁷O": {"I": "5/2", "γ/2π_MHz/T": -5.774, "Q_barn": -0.0256, "natural_abundance_percent": 0.038, "tests_on_radicals": {"with s-like spin": {"all_electron_a_in_HSE06_MHz": -275, "VASP's_error_percent": {"HSE06": 3, "r²SCAN": 15, "PBEsol": 6}}, "with pure p spin": {"all_electron_a_in_HSE06_MHz": -58.8, "VASP's_error_percent": {"HSE06": 5, "r²SCAN": 69, "PBEsol": 19}}, "VASP's_error_in_b_in_HSE06_percent": 2}}, "¹⁷⁷Hf": {"I": "7/2", "γ/2π_MHz/T": 1.728, "Q_barn": 3.37, "natural_abundance_percent": 18.6, "tests_on_radicals": {"with pure d spin": "none", "with s-like spin": {"all_electron_a_in_HSE06_MHz": 511, "VASP's_error_percent": {"HSE06": 10, "r²SCAN": 10, "PBEsol": 12}}, "VASP's_error_in_b_in_HSE06_percent": -7}}}, "about_the_shells": "No symmetry was imposed on the runs. The approximate point group has those of the crystal's operations that keep the nearby atoms within 0.07 Å (0.2 Å in a flexible network, if its bonds match), and the main spins and their couplings within 15%, in HSE06 or on a mesh if one was run. Spins and tensors are averaged over it, since the supercell and its k-point often have less symmetry than the defect. Where they split like nuclei by more than that, the group found is too low. A shell is the nuclei of one element that lie about as far from the defect's middle and whose principal values match within about 5% of the largest, by symmetry or by chance. Its values are their mean, and its place, neighbours and axis are those of one of them. Only the defect's own atoms, those with the most spin and the most strongly coupled are given, and none that lies nearly as close to the defect's image in the next cell. The values are for one frozen structure, whose spin can be gathered on fewer atoms than ESR finds. A real centre that hops or tunnels between like distortions shows their average, and one on another of the host's sites may differ.", "approximate_point_group": "C1", "shells": [{"nucleus": "⁵³Cr", "count": 1, "role": "the defect's own and the one with the most spin in HSE06", "place_Å": "0.00 0.00 0.00", "neighbours": "6 O at 1.80 to 2.28 Å", "spin_on_each_atom": {"HSE06": 2.072, "DD-PBE0": 2.056, "r²SCAN": 2.034, "PBEsol": 1.954}, "spin_in_its_sphere_in_HSE06": {"s": 0.019, "p": 0.018, "d": 2.043}, "isotropic_a_MHz": {"HSE06": 29.5, "DD-PBE0": 29.4, "r²SCAN": 24.3, "PBEsol": 27.5}, "core's_part_of_a_in_HSE06_MHz": 59.2, "axial_b_MHz": {"HSE06": -12.6, "DD-PBE0": -12.5, "r²SCAN": -11.6, "PBEsol": -12.0}, "principal_values_in_HSE06_MHz": [43.5, 40.7, 4.32], "axis_of_b_in_HSE06": "0.49 0.36 0.80", "quadrupole_coupling_eQVzz/h_MHz": {"HSE06": 23.8, "DD-PBE0": 23.4, "r²SCAN": 20.1, "PBEsol": 19.7}, "η_in_HSE06": 0.6}, {"nucleus": "¹⁷O", "count": 1, "place_Å": "0.86 1.34 -0.86", "from_the_nearest_atom_with_the_most_spin_Å": 1.81, "neighbours": "1 Cr at 1.81 Å and 2 Hf at 2.21 to 2.23 Å", "spin_on_each_atom": {"HSE06": -0.058, "DD-PBE0": -0.053, "r²SCAN": -0.05, "PBEsol": -0.024}, "spin_in_its_sphere_in_HSE06": {"s": -0.002, "p": -0.063}, "isotropic_a_MHz": {"HSE06": 6.63, "DD-PBE0": 6.12, "r²SCAN": 5.6, "PBEsol": 4.14}, "core's_part_of_a_in_HSE06_MHz": -4.85, "axial_b_MHz": {"HSE06": -6.58, "DD-PBE0": -6.47, "r²SCAN": -6.39, "PBEsol": -5.78}, "principal_values_in_HSE06_MHz": [17.6, 8.79, -6.52], "axis_of_b_in_HSE06": "0.51 0.33 0.80", "quadrupole_coupling_eQVzz/h_MHz": {"HSE06": -3.33, "DD-PBE0": -3.25, "r²SCAN": -3.0, "PBEsol": -2.71}, "η_in_HSE06": 0.92}, {"nucleus": "¹⁷O", "count": 1, "place_Å": "1.42 -1.10 0.13", "from_the_nearest_atom_with_the_most_spin_Å": 1.8, "neighbours": "1 Cr at 1.80 Å and 2 Hf at 2.14 to 2.18 Å", "spin_on_each_atom": {"HSE06": -0.037, "DD-PBE0": -0.033, "r²SCAN": -0.034, "PBEsol": -0.007}, "spin_in_its_sphere_in_HSE06": {"s": -0.002, "p": -0.044}, "isotropic_a_MHz": {"HSE06": 6.0, "DD-PBE0": 5.58, "r²SCAN": 4.87, "PBEsol": 4.23}, "core's_part_of_a_in_HSE06_MHz": -3.28, "axial_b_MHz": {"HSE06": -6.28, "DD-PBE0": -6.2, "r²SCAN": -6.27, "PBEsol": -5.79}, "principal_values_in_HSE06_MHz": [16.3, 8.27, -6.56], "axis_of_b_in_HSE06": "0.23 0.63 0.74", "quadrupole_coupling_eQVzz/h_MHz": {"HSE06": -3.23, "DD-PBE0": -3.16, "r²SCAN": -2.88, "PBEsol": -2.6}, "η_in_HSE06": 0.59}, {"nucleus": "¹⁷⁷Hf", "count": 1, "place_Å": "2.30 -0.44 2.00", "from_the_nearest_atom_with_the_most_spin_Å": 3.09, "neighbours": "7 O at 2.03 to 2.24 Å", "spin_on_each_atom": {"HSE06": 0.004, "DD-PBE0": 0.004, "r²SCAN": 0.005, "PBEsol": 0.006}, "spin_in_its_sphere_in_HSE06": {"s": 0.001, "p": 0.001, "d": 0.003}, "isotropic_a_MHz": {"HSE06": 14.3, "DD-PBE0": 14.6, "r²SCAN": 15.0, "PBEsol": 17.6}, "axial_b_MHz": {"HSE06": 0.69, "DD-PBE0": 0.7, "r²SCAN": 0.65, "PBEsol": 0.83}, "principal_values_in_HSE06_MHz": [15.7, 13.9, 13.3], "axis_of_b_in_HSE06": "0.76 -0.07 0.65"}, {"nucleus": "¹⁷O", "count": 1, "place_Å": "0.61 0.68 1.65", "from_the_nearest_atom_with_the_most_spin_Å": 1.89, "neighbours": "1 Cr at 1.89 Å and 2 Hf at 2.06 Å", "spin_on_each_atom": {"HSE06": 0.016, "DD-PBE0": 0.019, "r²SCAN": 0.034, "PBEsol": 0.034}, "spin_in_its_sphere_in_HSE06": {"p": 0.001}, "isotropic_a_MHz": {"HSE06": 1.3, "DD-PBE0": 1.14, "r²SCAN": -1.36, "PBEsol": 1.0}, "core's_part_of_a_in_HSE06_MHz": 0.31, "axial_b_MHz": {"HSE06": 4.03, "DD-PBE0": 3.91, "r²SCAN": 2.77, "PBEsol": 3.57}, "principal_values_in_HSE06_MHz": [9.37, -4.85, -0.61], "axis_of_b_in_HSE06": "0.22 0.23 0.95", "quadrupole_coupling_eQVzz/h_MHz": {"HSE06": -3.54, "DD-PBE0": -3.51, "r²SCAN": -3.26, "PBEsol": -3.15}, "η_in_HSE06": 0.56}, {"nucleus": "¹⁷⁷Hf", "count": 1, "place_Å": "-0.62 2.16 2.39", "from_the_nearest_atom_with_the_most_spin_Å": 3.28, "neighbours": "7 O at 2.05 to 2.26 Å", "spin_on_each_atom": {"HSE06": 0.004, "DD-PBE0": 0.004, "r²SCAN": 0.005, "PBEsol": 0.007}, "spin_in_its_sphere_in_HSE06": {"d": 0.003}, "isotropic_a_MHz": {"HSE06": 6.56, "DD-PBE0": 6.7, "r²SCAN": 6.89, "PBEsol": 8.14}, "axial_b_MHz": {"HSE06": 0.39, "DD-PBE0": 0.39, "r²SCAN": 0.37, "PBEsol": 0.45}, "principal_values_in_HSE06_MHz": [7.33, 6.4, 5.94], "axis_of_b_in_HSE06": "-0.12 0.79 0.60"}, {"nucleus": "¹⁷O", "count": 1, "place_Å": "-1.63 1.04 0.70", "from_the_nearest_atom_with_the_most_spin_Å": 2.06, "neighbours": "1 Cr at 2.06 Å and 3 Hf at 2.17 to 2.26 Å", "spin_on_each_atom": {"HSE06": -0.015, "DD-PBE0": -0.013, "r²SCAN": -0.013, "PBEsol": -0.005}, "spin_in_its_sphere_in_HSE06": {"s": -0.001, "p": -0.02}, "isotropic_a_MHz": {"HSE06": 1.34, "DD-PBE0": 1.14, "r²SCAN": 0.34, "PBEsol": 0.51}, "core's_part_of_a_in_HSE06_MHz": -1.59, "axial_b_MHz": {"HSE06": 2.23, "DD-PBE0": 2.16, "r²SCAN": 2.21, "PBEsol": 1.81}, "principal_values_in_HSE06_MHz": [5.8, -2.58, 0.79], "axis_of_b_in_HSE06": "-0.55 0.75 0.36", "quadrupole_coupling_eQVzz/h_MHz": {"HSE06": -2.08, "DD-PBE0": -2.08, "r²SCAN": -2.07, "PBEsol": -1.92}, "η_in_HSE06": 0.49}, {"nucleus": "¹⁷O", "count": 1, "place_Å": "-1.46 1.19 -2.02", "from_the_nearest_atom_with_the_most_spin_Å": 2.76, "neighbours": "3 Hf at 2.06 to 2.12 Å", "spin_on_each_atom": {"HSE06": 0.01, "DD-PBE0": 0.01, "r²SCAN": 0.011, "PBEsol": 0.014}, "spin_in_its_sphere_in_HSE06": {"s": 0.001, "p": 0.007}, "isotropic_a_MHz": {"HSE06": -2.84, "DD-PBE0": -2.86, "r²SCAN": -3.34, "PBEsol": -3.23}, "core's_part_of_a_in_HSE06_MHz": 0.53, "axial_b_MHz": {"HSE06": -1.23, "DD-PBE0": -1.24, "r²SCAN": -1.31, "PBEsol": -1.35}, "principal_values_in_HSE06_MHz": [-5.3, -1.73, -1.5], "axis_of_b_in_HSE06": "0.49 -0.48 0.73", "quadrupole_coupling_eQVzz/h_MHz": {"HSE06": 2.11, "DD-PBE0": 2.08, "r²SCAN": 2.01, "PBEsol": 1.84}, "η_in_HSE06": 0.3}], "agreement_between_methods": {"about": "Each is against HSE06. The overlap is 1 − Σ|s − s′|/Σ(|s| + |s′|) over all atoms, and is 1 where their spins are the same. The counts and the mean are over the shells above that have a principal value of 5 MHz or more in HSE06, and the mean is of the changes' sizes, in the principal value whose axis lies nearest to that of HSE06's largest. DD-PBE0 has nearly HSE06's share of exact exchange in this host, so their agreement is little test.", "DD-PBE0": {"overlap_of_the_atoms'_spins": 0.99, "shells_with_the_same_sign_of_a": "8 of 8", "same_strongest_shell": true, "mean_change_in_the_largest_principal_value_percent": 3}, "r²SCAN": {"overlap_of_the_atoms'_spins": 0.98, "shells_with_the_same_sign_of_a": "7 of 8", "same_strongest_shell": true, "mean_change_in_the_largest_principal_value_percent": 15}, "PBEsol": {"overlap_of_the_atoms'_spins": 0.94, "shells_with_the_same_sign_of_a": "8 of 8", "same_strongest_shell": true, "mean_change_in_the_largest_principal_value_percent": 18}}, "host_crystal": {"space_group": "P2_1/c", "primitive_cell_Å": ["5.1136 0.0000 -0.0068", "0.0000 5.1816 0.0000", "-0.8647 0.0000 5.2237"], "supercell_matrix": [[-1, 2, -1], [1, 2, 1], [2, -1, -1]], "nearest_image_Å": 12.4}, "run_times": ["a rough start in PBEsol or PBEsol+U, an HSE06 relaxation, and the couplings in HSE06 and then in the three other methods, in VASP (144 atoms): 14,316 s on 16 vCPUs (AMD EPYC)."]}